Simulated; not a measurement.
{"formula": "GaN", "space_group": "P6_3mc", "property": "the cohesive energy", "method": {"name": "diffusion Monte Carlo on cohesion, starting from the crystal as relaxed in r²SCAN", "program": "QMCPACK 4.4.0; Quantum ESPRESSO 7.5", "as_run": ["QMCPACK calculated the energy by diffusion Monte Carlo, with the nodes of LDA's orbitals, for the structure that r²SCAN relaxed, and moved no atom."], "by_quantity": ["cohesive energy: diffusion Monte Carlo"], "in_general": "Fixed-node diffusion Monte Carlo on LDA's orbitals with ccECP pseudopotentials, extrapolated from two supercells and two time steps, without vibrations or spin–orbit coupling. In our tests this set-up missed twelve simple crystals' measurements without zero-point energy (Goldzak et al., 2022) by 0.05 eV per atom on average and 0.12 at most. r²SCAN's average was 0.06. This set-up missed some compounds of Ti or later groups' metals by up to 0.8. Quantum ESPRESSO gives the crystal's orbitals and size corrections, and QMCPACK its energy. The free atoms are QMCPACK's on PySCF's orbitals, or PySCF's alone for H, Li, Be, Na and Mg. Our own scripts extrapolate the energies.", "caveats": ["In our tests, compounds of Ga, Ge, In, Sn, Pb and Bi, whose pseudopotentials have the outer d shell in the core, were bound from 0.5 eV too strongly to 1.2 too weakly for each such atom, so the cohesive energy of GaN may be off by up to 0.60 eV per atom, beyond its error.", "Spin–orbit coupling, which is left out, lowers the free atoms by about 0.04 eV per atom, by measured or calculated levels, so the cohesive energy of GaN is too high by up to about that much, here and in a functional alike.", "The error is that of the walks' statistics and of the extrapolation from two supercells to an endless crystal, with an allowance for the fixed nodes and the pseudopotentials. That allowance, 0.06 eV per atom, mostly cancels between two forms of one formula. But a run scatters by about 0.02, or about its statistical error where that is larger, and such scatter doesn't cancel."]}, "notes": ["QMCPACK calculated the energy by diffusion Monte Carlo, with the nodes of LDA's orbitals, for the structure that r²SCAN relaxed, and moved no atom.", "The error is that of the walks' statistics and of the extrapolation from two supercells to an endless crystal, with an allowance for the fixed nodes and the pseudopotentials. That allowance, 0.06 eV per atom, mostly cancels between two forms of one formula. But a run scatters by about 0.02, or about its statistical error where that is larger, and such scatter doesn't cancel. The statistical error is a chosen aim, which longer walks would lower."], "caution": "Some of these results are doubtful; see the notes after them.", "structure": {"cell": {"a": 3.183, "c": 5.183}, "sites": [["Ga", "2b", "1/3", "2/3", 0], ["N", "2b", "1/3", "2/3", 0.3769]], "relaxed_in": "r²SCAN", "starting_structure": "a calculated one from the Materials Project"}, "values": {"cohesive_energy_by_diffusion_Monte_Carlo_in_eV_per_atom": 4.7, "correction_by_diffusion_Monte_Carlo_to_the_cohesive_energy_in_eV_per_atom": null}, "notes_on_the_results": {"notes": ["Cohesive energy by diffusion Monte Carlo: 4.70 ± 0.07 eV per atom, from free atoms with the same pseudopotentials, without zero-point motion.", "r²SCAN itself gives 4.47 eV per atom. The difference, 0.23, doesn't count as a correction, since this set-up may have a larger error for such a compound.", "The walks were in supercells of 16 and 64 atoms at a time step of 0.025 Ha⁻¹, and in the smaller at 0.05 too. Their cohesive energies were first corrected in LDA, by +0.002 and −0.007 eV per atom for their k-points, and by −0.423 and −0.106 for their size, after Kwee, Zhang and Krakauer (2008). The extrapolation to an endless crystal then changes the larger's by +0.007, and that to no time step by −0.037. The walks' statistics alone give an error of 0.018. In our tests, compounds of Ga, Ge, In, Sn, Pb and Bi, whose pseudopotentials have the outer d shell in the core, were bound from 0.5 eV too strongly to 1.2 too weakly for each such atom, so the cohesive energy of GaN may be off by up to 0.60 eV per atom, beyond its error. Spin–orbit coupling, which is left out, lowers the free atoms by about 0.04 eV per atom, by measured or calculated levels, so the cohesive energy of GaN is too high by up to about that much, here and in a functional alike."], "on_the_method": {"uncertainty_of_the_calculation": {"cohesive energy": "0.07 eV per atom"}}}, "run_times": {"this_calculation": ["Quantum ESPRESSO, LDA ground states without and with the KZK finite-size correction (4 atoms, 256 k-points, 300 Ry cutoff): 25 s on 16 vCPUs (AMD EPYC)."]}}